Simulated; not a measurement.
{"formula": "Cr3C2", "space_group": "Pnma", "property": "relaxed structure and ground state", "method": {"name": "vdW-DF2", "program": "VASP 6.6.1", "in_general": "The crystal is relaxed with density functional theory in VASP, a plane-wave PAW code, using vdW-DF2, a nonlocal van der Waals functional, with spin. DFT starts from a learned potential's guess (PET-MAD or PET-OMat) where that lies near the starting structure, and from the starting structure too where the guess goes far. A few collinear magnetic orders are tried wherever a moment survives, and the relaxation keeps the starting symmetry unless such an order lowers it. All this is at 0 K, for perfectly ordered crystals, without zero-point energy, spin–orbit coupling or a Hubbard U. VASP gives the energies, forces and stresses, and our own optimiser moves the atoms and the cell, with the stress corrected for the finite cutoff."}, "structure": {"cell": {"a": 5.6, "b": 2.845, "c": 11.653}, "sites": [["Cr", "4c", 0.0183, 0.25, 0.0958], ["Cr", "4c", 0.1885, 0.25, 0.7264], ["Cr", "4c", 0.3669, 0.25, 0.9305], ["C", "4c", 0.0966, 0.25, 0.2953], ["C", "4c", 0.237, 0.25, 0.5474]], "relaxed_in": "vdW-DF2", "starting_structure": "a measured one from the Crystallography Open Database", "before_relaxation": {"space_group": "Pnma", "cell": {"a": 5.533, "b": 2.829, "c": 11.472}, "sites": [["Cr", "4c", 0.0163, 0.25, 0.0983], ["Cr", "4c", 0.1808, 0.25, 0.7265], ["Cr", "4c", 0.3691, 0.25, 0.9313], ["C", "4c", 0.0993, 0.25, 0.2939], ["C", "4c", 0.2404, 0.25, 0.5469]]}}, "values": {"volume_Å3_per_atom": 9.28, "density_g_per_cm3": 6.44, "formation_energy_eV_per_atom": 0.063, "band_gap_eV": 0.0, "magnetic_order": "none"}, "measured": ["Measured at an unlisted temperature: a = 5.533 Å, b = 2.829 Å and c = 11.472 Å (Acta Chemica Scandinavica, 1969; COD 9009906). The relaxed volume is 3.4% larger. In the measured cell, the relaxed fractional coordinates put every atom within 0.05 Å of its measured place."], "notes_on_the_results": {"notes": ["Relaxed Cr₃C₂: space group Pnma, 20 atoms in the primitive cell, 9.28 Å³ per atom, 6.44 g/cm³", "Neighbours: Cr1 has 5 C (4 at 2.05 to 2.37 and 1 at 2.68 Å) and 11 Cr at 2.60 to 2.85 Å. Cr2 has 5 C (2 at 2.03, 1 at 2.10 and 2 at 2.15 Å) and 10 Cr at 2.57 to 2.85 Å. Cr3 has 5 C (2 at 2.05, 1 at 2.09 and 2 at 2.13 Å) and 9 Cr at 2.57 to 2.85 Å. C1 has 8 Cr (7 at 2.03 to 2.37 and 1 at 2.68 Å). C2 has 7 Cr at 2.05 to 2.29 Å.", "Formation energy: 0.063 eV per atom, from antiferromagnetic bcc Cr (space group Im-3m) and graphite (space group P6_3/mmc).", "Magnetism: no moments. No lower state came from starting with parallel or opposed spins.", "Band gap (vdW-DF2): none, so it is a metal. The density of states at the Fermi level, averaged over about 0.1 eV, is 0.85 per eV per atom."]}, "run_times": {"this_calculation": ["VASP, vdW-DF2 single point, 32 runs: from 1.8 min (20 atoms, 140 k-points, light settings) to 56 min (20 atoms, 112 k-points, spin-polarised, light settings) on 32 vCPUs, summing to 6.2 h.", "The learned potential PET-OMat, finite-difference Hessian to precondition DFT's relaxation, 6 runs (20 atoms): 8 to 13 s each on 4 vCPUs, summing to 64 s.", "VASP, vdW-DF2 relaxation, 6 runs (20 atoms): from 12 min (108 k-points, 4 steps) to 71 min (96 k-points, spin-polarised, 12 steps) on 32 vCPUs, summing to 4.5 h.", "VASP, vdW-DF2 single point with band energies (20 atoms, 252 k-points, bands at 131 k-points): 10 min on 32 vCPUs (AMD EPYC).", "Together these used 349 vCPU-hours."]}}